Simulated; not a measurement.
{"formula": "IrPd4Pt15", "space_group": "P4/mmm", "property": "electric field gradients and quadrupole couplings", "method": {"name": "r²SCAN", "program": "dft", "known_error": "In our tests on 74 crystals, none a known magnet or with a U, 83 quadrupole couplings lay typically 10% from the measured ones, but small ones can be far off, and in four salts with nearly degenerate d orbitals Fe's Mössbauer splittings were mostly 1.6 to 3 times too large."}, "notes": ["Spin–orbit coupling is left out, which can move the gradients at and beside Ir and Pt. In our tests it moved some heavy elements' by next to nothing, and Bi's in Bi₂Se₃ by over half.", "The gradients are those of the magnetic state, whose order, uneven filling of the orbitals or slight distortion can give a site a gradient or an asymmetry that the structure's symmetry forbids.", "The remaining notes are on the crystal's structure and ground state.", "r²SCAN can give a metal moments that are too large, or that the real one lacks, and can choose the wrong order."], "caution": "Some of these results are doubtful; see the notes after them.", "values": {"sites": null}, "structure": {"cell": {"a": 3.93, "c": 19.608}, "sites": [["Ir", "1a", 0, 0, 0], ["Pd", "2g", 0, 0, 0.1982], ["Pd", "2g", 0, 0, 0.4002], ["Pt", "1c", 0.5, 0.5, 0], ["Pt", "2e", 0, 0.5, 0.5], ["Pt", "2h", 0.5, 0.5, 0.2001], ["Pt", "2h", 0.5, 0.5, 0.3995], ["Pt", "4i", 0, 0.5, 0.0984], ["Pt", "4i", 0, 0.5, 0.2996]], "relaxed_in": "r²SCAN", "starting_structure": "a calculated one from the Alexandria database"}, "ground_state": {"method": "r²SCAN", "program": "dft", "energy_above_hull_meV_per_atom": 16, "magnetic_order": "ferromagnetic"}, "notes_on_the_results": {"notes": ["The gradients are for atoms at rest. Vzz is the tensor's principal value of largest size, in 10²¹ V/m², and η its asymmetry. C_Q is the size of eQVzz/h, for ¹⁹¹Ir, which has spin 3/2 and Q = +816 mb (Stone, IAEA, INDC(NDS)-0833, 2021). A site's number counts its element's sites in the structure's order. None is given as a value, since a gradient at Ir didn't settle.", "The gradient at Ir didn't settle, since its Vzz of about +1.58 changes by 0.60 on a coarser mesh of k-points.", "Vzz at other sites: Pd1 −0.22, Pd2 +0.02, Pt1 −2.10, Pt2 +0.28, Pt3 +0.60, Pt4 +1.14, Pt5 −1.20, Pt6 +1.00. Vzz at Pd1 and Pt3 is unsure, since it changes much with the k-points.", "At another element's site that isn't called unsure, a coarser mesh of k-points may change the gradient by up to a quarter, or by 0.04 × 10²¹ V/m² where it is small.", "The remaining notes are on the crystal's structure and ground state.", "The moments vanish in a run with spin–orbit coupling, so the magnetic order that is given may exist only without it."]}, "run_times": {"this_property": ["r²SCAN single point with electric field gradients, 2 runs (20 atoms, spin-polarised, 800 eV cutoff): 3.7 min (324 k-points) and 4.2 min (676 k-points) on 16 vCPUs (Intel Xeon)."]}}